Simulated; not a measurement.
{"formula": "ScMg6Zn6", "space_group": "Immm", "property": "optical response and colour of a metal", "method": {"name": "r²SCAN", "program": "dft", "known_error": "In our tests on 21 metals, its reflectance near 633 nm missed the measured one by 4 percentage points in the median, but by 19 to 28 in copper, TiN and AuAl₂, and in an earlier test by 38 in VN."}, "notes": ["The spectrum is that of independent particles, without local fields or spin–orbit coupling. The free electrons' damping isn't calculated, but taken as 0.1 eV. The transitions between bands are smeared by 0.1 eV, and their lifetimes, which would smooth peaks and dips, are left out.", "A reflectance is a flat surface's at normal incidence, and the colour is that of its mirror reflection in daylight. They and ε are means over polarisations. The film is free-standing and has that mean ε, and the sunlight is AM1.5G. The sphere is far smaller than the wavelength, and a value for a range is a mean over photon energy.", "The lowest plasmon is taken as the first energy at which ε₁ rises through zero with an ε₂ under 2, or under 5 if that zero is sharp. The strongest peak of energy loss can lie far higher. Over 8 eV ε₁ often grazes zero, so the plasmon can be many eV wide, and another zero could have counted. Its energy hasn't been tested against measurement."], "structure": {"cell": {"a": 5.259, "b": 9.267, "c": 9.496}, "sites": [["Sc", "2a", 0, 0, 0], ["Mg", "4g", 0, 0.3446, 0], ["Mg", "4h", 0, 0.312, 0.5], ["Mg", "4i", 0, 0, 0.3442], ["Zn", "4j", 0.5, 0, 0.2241], ["Zn", "8k", 0.25, 0.25, 0.25]], "relaxed_in": "r²SCAN", "starting_structure": "a calculated one from the Alexandria database"}, "values": {"unscreened_plasma_energy_of_free_electrons_eV": 4.83, "least_unscreened_plasma_energy_over_polarisations_eV": 4.05, "polarisation_of_plasmon_and_onset": "along a", "lowest_plasmon_eV": 12.15, "interband_onset_eV": null, "reflectance_percent": {"450 nm": 76, "550 nm": 74, "633 nm": 74, "650 nm": 74}, "permittivity_at_633_nm": {"ε1": -21, "ε2": 32}, "interband_ε2": {"0.5 eV": 98, "0.75 eV": 76, "1 eV": 52, "1.25 eV": 51, "1.5 eV": 48, "2 eV": 31, "3 eV": 11, "5 eV": 2.3}, "plasmonic_quality_−ε1/ε2_at_633_nm": 0.66, "colour_CIELAB": {"L*": 89, "a*": 0, "b*": -1, "C*": 1}, "sunlight_absorbed_by_an_opaque_piece_percent": 26, "daylight_through_a_10_nm_film_percent": 13, "width_of_hyperbolic_range_eV": 0.0, "absorption_of_a_small_sphere_in_water_um2_per_um3": {"400 to 700 nm": 8.4, "700 to 1350 nm": 2.8}, "mean_interband_ε2_from_800_to_2500_nm": 61}, "ground_state": {"method": "r²SCAN", "program": "dft", "energy_above_hull_meV_per_atom": 43, "magnetic_order": "none"}, "notes_on_the_results": {"notes": ["The free electrons' plasma energy is 4.83 eV (5.7 along a, 4.6 along b and 4.0 along c). The plasmon is given for light polarised along a, where the crystal conducts best. With the transitions between bands, the lowest plasmon lies at 12.15 eV, where that polarisation's ε₁ rises through zero and ε₂, with the free electrons' part, is 0.34.", "For light polarised along a, the ε₂ of the transitions between bands is already over 1 at 0.3 eV, the lowest energy that is looked at, so no onset is given. A clear window, in which it stays under 1 just above the plasmon, is looked for only where the plasmon lies under 5 eV.", "The absorption of a small sphere of it in water has no strong, clear peak between 0.5 and 5 eV, but rises to 103 μm² per μm³ by 5 eV. The sphere's plasmon needs ε₁ near −3.5 and a small ε₂."]}, "run_times": {"this_property": ["r²SCAN single point with independent-particle optics (13 atoms, 256 k-points, 128-point k-mesh for the optics, 147 bands, k·p interpolation between the k-points): 72 s on 4 vCPUs (AMD EPYC)."]}}